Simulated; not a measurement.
{"formula": "IrAlSi", "space_group": "Amm2", "property": "optical response and colour of a metal", "method": {"name": "r²SCAN", "program": "dft", "known_error": "In our tests on 21 metals, its reflectance near 633 nm missed the measured one by 4 percentage points in the median, but by 19 to 28 in copper, TiN and AuAl₂, and in an earlier test by 38 in VN."}, "notes": ["The spectrum is that of independent particles, without local fields or spin–orbit coupling. The free electrons' damping isn't calculated, but taken as 0.1 eV. The transitions between bands are smeared by 0.1 eV, and their lifetimes, which would smooth peaks and dips, are left out.", "A reflectance is a flat surface's at normal incidence, and the colour is that of its mirror reflection in daylight. They and ε are means over polarisations. The film is free-standing and has that mean ε, and the sunlight is AM1.5G. The sphere is far smaller than the wavelength, and a value for a range is a mean over photon energy.", "The lowest plasmon is taken as the first energy at which ε₁ rises through zero with an ε₂ under 2, or under 5 if that zero is sharp. The strongest peak of energy loss can lie far higher. Over 8 eV ε₁ often grazes zero, so the plasmon can be many eV wide, and another zero could have counted. Its energy hasn't been tested against measurement."], "structure": {"cell": {"a": 3.504, "b": 10.782, "c": 6.904}, "sites": [["Ir", "2a", 0, 0, 0], ["Ir", "4e", 0.5, 0.1485, 0.4969], ["Al", "2a", 0, 0, 0.3626], ["Al", "4d", 0, 0.1997, 0.8107], ["Si", "2b", 0.5, 0, 0.7563], ["Si", "4e", 0.5, 0.1431, 0.1303]], "relaxed_in": "r²SCAN", "starting_structure": "a calculated one from the Alexandria database"}, "values": {"unscreened_plasma_energy_of_free_electrons_eV": 4.7, "least_unscreened_plasma_energy_over_polarisations_eV": 3.59, "polarisation_of_plasmon_and_onset": "along a", "lowest_plasmon_eV": 20.89, "interband_onset_eV": null, "reflectance_percent": {"450 nm": 42, "550 nm": 44, "633 nm": 44, "650 nm": 44}, "permittivity_at_633_nm": {"ε1": 6.4, "ε2": 16}, "interband_ε2": {"0.5 eV": 17, "0.75 eV": 20, "1 eV": 16, "1.25 eV": 14, "1.5 eV": 15, "2 eV": 15, "3 eV": 11, "5 eV": 12}, "colour_CIELAB": {"L*": 72, "a*": 1, "b*": 2, "C*": 3}, "sunlight_absorbed_by_an_opaque_piece_percent": 51, "daylight_through_a_10_nm_film_percent": 30, "width_of_hyperbolic_range_eV": 0.0, "absorption_of_a_small_sphere_in_water_um2_per_um3": {"400 to 700 nm": 13, "700 to 1350 nm": 7.6}, "mean_interband_ε2_from_800_to_2500_nm": 16}, "ground_state": {"method": "r²SCAN", "program": "dft", "energy_above_hull_meV_per_atom": 79, "magnetic_order": "none"}, "notes_on_the_results": {"notes": ["The free electrons' plasma energy is 4.70 eV (5.5 along a, 3.6 along b and 4.8 along c). The plasmon is given for light polarised along a, where the crystal conducts best. That polarisation's ε₁ first rises through zero at 1.26 eV, but with an ε₂ of 15 that is too damped to count as a plasmon. The lowest zero that is sharp, or has little loss, is the plasmon at 20.89 eV.", "Up to 8 eV, the mean ε₂ of the transitions between bands has a local peak of 21 at 0.8 eV. For light polarised along a, the ε₂ of the transitions between bands is already over 1 at 0.3 eV, the lowest energy that is looked at, so no onset is given. A clear window, in which it stays under 1 just above the plasmon, is looked for only where the plasmon lies under 5 eV.", "At 633 nm, depending on the polarisation, it reflects 42% along a, 50% along b and 41% along c, a contrast of 9 points.", "The absorption of a small sphere of it in water has no strong, clear peak between 0.5 and 5 eV, but rises to 33 μm² per μm³ by 5 eV. The sphere's plasmon needs ε₁ near −3.5 and a small ε₂.", "From 0.98 eV to 1.50 eV, ε₁ is negative for one polarisation and positive for another, and that is the widest of several such stretches. But to count as hyperbolic it has to be larger in size than ε₂ in both, and no such range is 0.05 eV wide. Within that stretch it comes nearest at 1.15 eV, where ε is −1.8 + 14i along a, 5.1 + 15i along b and −5.7 + 18i along c.", "The remaining notes are on the crystal's structure and ground state.", "Another structure of this formula, one built by analogy with a form of UIrSi, in space group Pmn2_1, lies 69 meV per atom below the crystal."]}, "run_times": {"this_property": ["r²SCAN single point with independent-particle optics (9 atoms, 448 k-points, 112-point k-mesh for the optics, 94 bands, k·p interpolation between the k-points): 37 s on 4 vCPUs (AMD EPYC)."]}}